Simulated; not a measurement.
{"formula": "CsErCdTe3", "space_group": "Cmcm", "property": "band gap", "method": {"name": "HSE06, without phonons or spin–orbit coupling, but for the values that name the coupling", "program": "our DFT code", "known_error": "In our tests on six semiconductors with 4f electrons in the core, HSE06's gap was narrower than the measured one, mostly an edge of absorption, by 0.35 eV on average and by up to 0.6."}, "notes": ["Real 4f levels can lie within the gap, and absorb light below it.", "Coordinates of k are in the reciprocal axes of the conventional cell.", "The remaining notes are on the crystal's structure and ground state.", "Er is calculated as trivalent, with its 4f electrons held in the core, so their moment and levels are left out. Its PAW file is pslibrary's, regenerated with an added f projector that was set by agreement with VASP.", "The ground state's values with spin–orbit coupling are our DFT code's without it, plus the changes that VASP finds in r²SCAN, since our DFT code can't add it with our PAW files that hold 4f electrons in the core."], "caution": "The crystal's structure or ground state is in some doubt; see the notes after the results.", "structure": {"cell": {"a": 4.465, "b": 16.732, "c": 11.707}, "sites": [["Cs", "4c", 0, 0.2511, 0.25], ["Er", "4a", 0, 0, 0], ["Cd", "4c", 0, 0.5416, 0.25], ["Te", "4c", 0, 0.9362, 0.25], ["Te", "8f", 0, 0.3762, 0.5435]], "relaxed_in": "r²SCAN+rVV10", "starting_structure": "a measured one from the Crystallography Open Database"}, "values": {"band_gap_eV": 2.2, "gap_type": "indirect", "valence_top_at": "Γ", "conduction_bottom_at": "zone-boundary point k = (0, 1, 0)", "least_direct_gap_eV": 2.26, "least_direct_gap_at": "Γ", "band_gap_with_spin_orbit_eV": 1.95, "least_direct_gap_with_spin_orbit_eV": 2.01}, "ground_state": {"method": "r²SCAN+rVV10", "program": "our DFT code", "energy_above_hull_meV_per_atom": 0, "band_gap_eV": 1.84, "band_gap_with_spin_orbit_eV": 1.58, "magnetic_order_without_4f_moments": "none"}, "notes_on_the_results": {"notes": ["The gap with spin–orbit coupling is HSE06's, less the 0.25 eV that the coupling takes from the gap in VASP's r²SCAN on this structure. That is only an estimate, and may be too wide, since VASP's band edges weren't searched for. The least direct gap with it is estimated in the same way. The coupling can't be added in our DFT code, since our PAW files with 4f electrons in the core are only scalar-relativistic.", "The remaining notes are on the crystal's structure and ground state.", "The ground state's band edges weren't searched for again with spin–orbit coupling, so its gap with that may be too wide."]}, "run_times": {"this_property": ["Our DFT code, HSE06 single point with band energies (12 atoms, 24 k-points, bands at 3 k-points): 3.1 min on 16 vCPUs (AMD EPYC)."]}}